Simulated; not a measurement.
{"formula": "Sc2Pt2In", "space_group": "P4/mbm", "property": "surface energy and work function", "of": {"face": "(1 0 0)", "termination": "half a plane of In, with Pt at 1.00 Å beneath it as cut"}, "method": {"name": "r²SCAN on a slab", "program": "dft", "known_error": "In our r²SCAN tests, work functions were 0.2 eV too low on average and up to 0.7 (37 faces of 16 crystals), and five elements' mean surface energies within 21% of measurement; compounds' are untested."}, "notes": ["The surface stress is rough: in our test on one face of a metal, it went from 0.8 to 1.9 N/m with the mesh and the thickness.", "The cut leaves half of one plane on each side, and a face that ends in a whole plane can have very different values.", "The slab is bare and stoichiometric. A learned potential (PET-OMat) chose its cut and starting positions, from which r²SCAN relaxed it. A reconstruction may have been missed, and no other thickness was tried.", "The values leave out spin–orbit coupling."], "structure": {"cell": {"a": 7.553, "c": 3.336}, "sites": [["Sc", "4g", 0.165, 0.665, 0], ["Pt", "4h", 0.3673, 0.8673, 0.5], ["In", "2b", 0, 0, 0.5]], "relaxed_in": "r²SCAN", "starting_structure": "a calculated one from the Alexandria database", "slab": {"atoms": 40, "thickness_A": 15.1, "surface_cell": {"a": 3.34, "b": 15.11, "gamma": 90.0}}}, "values": {"surface_energy_J_per_m2": 1.46, "work_function_eV": 4.13, "tensile_surface_stress_averaged_over_directions_N_per_m": 1.5, "outer_atoms_move_out_from_slab_middle_A": {"In": -0.12}}, "ground_state": {"method": "r²SCAN", "program": "dft", "energy_above_hull_meV_per_atom": 1, "magnetic_order": "none"}, "notes_on_the_results": {"notes": ["The cut breaks 15.9 Sc–In (3.28 Å), 15.9 Sc–Pt (2.81 Å), 7.9 Pt–In (2.95 Å), 4.0 Pt–Pt (2.83 Å) and 4.0 Sc–Sc (3.53 Å) bonds per nm², for the two new faces together.", "Another cut of this face gives 1.47 J/m², as the mean of its two sides."]}, "run_times": {"this_property": ["The learned potential PET-OMat, first guess at the structure, which DFT may not use (10 atoms): 10 s on 4 vCPUs (AMD EPYC).", "The learned potential PET-OMat, screening and relaxations of candidate slabs, 3 runs (at most 112 atoms): from 51 s (1 face) to 3.5 min (9 faces) on 16 vCPUs, summing to 5.3 min.", "r²SCAN relaxation in a fixed cell, 5 runs (cell with vacuum): from 81 s (20 atoms, 55 k-points, 5 steps) to 1.8 min (30 atoms, 44 k-points, 6 steps) on 16 vCPUs, summing to 7.4 min.", "r²SCAN single point, 9 runs: from 29 s (10 atoms, 1,224 k-points) to 2.9 min (20 atoms, 136 k-points, cell with vacuum) on 16 vCPUs (Intel Xeon), summing to 13 min.", "Together these used 6.9 vCPU-hours.", "These runs were for 5 cuts of its faces together."]}}